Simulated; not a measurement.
{"formula": "Y6FeSi2S14", "space_group": "P3", "property": "surface energy and band edges", "of": {"face": "(1 0 -1 1)", "terminations": ["YS2 (out of YS3), with S at 0.26 Å, Y (out of YS) at 0.36 Å and Si at 1.36 Å beneath it as cut", "S (out of YS), with S (out of YS3) at 0.50 Å and Y at 0.70 Å beneath it as cut"]}, "method": {"name": "r²SCAN on a slab", "program": "dft"}, "notes": ["The cut isn't flat, but goes round some atoms.", "The cut breaks 15.9 Y–S (2.79 to 3.25 Å) and 1.0 Si–S (2.13 Å) bonds per nm², for the two new faces together.", "The slab's two sides differ, so its energy and stress are their means, and any pair of numbers is in the order of the terminations.", "The slab is bare and stoichiometric. A learned potential (PET-OMat) chose its cut.", "The remaining notes are on the crystal's structure and ground state.", "r²SCAN can choose the wrong magnetic order, or give one to a crystal that really has none."], "caution": "Some of these results are doubtful; see the notes after them.", "values": {"mean_surface_energy_J_per_m2": null, "ionisation_energy_eV": null, "electron_affinity_eV": null}, "structure": {"cell": {"a": 9.82, "c": 5.695}, "sites": [["Y", "3d", 0.1311, 0.358, 0], ["Y", "3d", 0.356, 0.2253, 0.4982], ["Fe", "1a", 0, 0, 0.7859], ["Si", "1b", "1/3", "2/3", 0.4159], ["Si", "1c", "2/3", "1/3", 0.9094], ["S", "1b", "1/3", "2/3", 0.7841], ["S", "1c", "2/3", "1/3", 0.278], ["S", "3d", 0.0927, 0.2463, 0.5449], ["S", "3d", 0.1057, 0.5832, 0.2678], ["S", "3d", 0.2478, 0.1568, 0.0244], ["S", "3d", 0.5233, 0.1057, 0.7617]], "relaxed_in": "r²SCAN", "starting_structure": "a calculated one from the Materials Project", "slab": {"atoms": 138, "thickness_A": 28.4, "surface_cell": {"a": 9.86, "b": 11.35, "gamma": 115.9}}}, "ground_state": {"method": "r²SCAN", "program": "dft", "energy_above_hull_meV_per_atom": 0, "magnetic_order": "antiferromagnetic", "kind_of_order_is_decided_in_this_method": false}, "notes_on_the_results": {"notes": ["As cut, the slab has an electric field inside, from a polar cut or from charge that passes between its sides, and it wasn't relaxed. Another termination of this face needn't have one. Such a field tilts a slab's levels, and makes its energy depend on its thickness. So its figures are unreliable, and none is given as a value.", "The remaining notes are on the crystal's structure and ground state.", "The magnetic order is undecided, since the lowest states are too close to rank with confidence.", "A distortion to a lower symmetry strains the crystal by up to 0.4% and shifts atoms by up to 0.04 Å, which is averaged out in the structure that is given.", "Without a U, the gap in r²SCAN of a compound with moments on an open d shell can be several times too narrow."], "on_the_method": {"known_error": "None applies, since it gives no value."}}, "run_times": {"this_property": ["The learned potential PET-OMat, first guess at the structure, which DFT may not use (46 atoms): 9 s on 4 vCPUs (AMD EPYC).", "The learned potential PET-OMat, screening and relaxations of candidate slabs, 7 runs: from 14 s (at most 96 atoms) to 4.8 min (at most 200 atoms, 1 face) on 16 vCPUs, summing to 17 min.", "r²SCAN single point, 24 runs (spin-polarised): from 61 s (46 atoms, 40 k-points) to 27 min (138 atoms, 9 k-points, cell with vacuum) on 16 vCPUs, summing to 4.4 h.", "r²SCAN single point, 11 runs (spin-polarised, cell with vacuum): from 18 min (138 atoms, 24 k-points) to 64 min (276 atoms, 12 k-points) on 32 vCPUs (Intel Xeon), summing to 6.1 h.", "r²SCAN relaxation in a fixed cell, 4 runs (4 k-points, spin-polarised, cell with vacuum): from 4.6 min (92 atoms, 7 steps) to 12 min (138 atoms, 6 steps) on 16 vCPUs (Intel Xeon), summing to 29 min.", "r²SCAN single point with band energies, 4 runs (spin-polarised): from 78 s (46 atoms, 12 k-points, bands at 1 k-point) to 21 min (138 atoms, 9 k-points, bands at 14 k-points, cell with vacuum) on 16 vCPUs (Intel Xeon), summing to 42 min.", "HSE06 single point with band energies (46 atoms, 8 k-points, bands at 1 k-point, spin-polarised): 2.5 min on 32 vCPUs (Intel Xeon).", "HSE06 single point (92 atoms, 4 k-points, spin-polarised, cell with vacuum): 27 min on 16 vCPUs (Intel Xeon).", "HSE06 single point (92 atoms, 4 k-points, spin-polarised, cell with vacuum): 9.6 min on 32 vCPUs (Intel Xeon).", "Together these used 302 vCPU-hours.", "These runs were for 10 cuts of its faces together."]}}